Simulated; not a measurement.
{"material": "amorphous Ni₇₀Pd₃₀", "nominal_atomic_percent": {"Ni": 70.0, "Pd": 30.0}, "how_its_cells_were_made": "The learned potential PET-MAD-S 1.6 cooled 6 melts of about 100 atoms (starting temperature 1500 to 1700 K) at 13 to 110 K/ps, with its pressure corrected to DFT's, to 45% of their starting temperature, and then to 300 K in a few ps. VASP, in r²SCAN at one k-point, without spin, then relaxed each glass's atoms and volume at 0 K. So fast a quench leaves more disorder than a real glass has, and the composition may really crystallise or unmix.", "cell": "Number 1 of 6. One cell's values scatter about the glass's.", "atoms_in_the_cell": {"Ni": 70, "Pd": 30}, "structure": {"method": "A learned potential's quench, relaxed in r²SCAN by VASP.", "cubic_cell_side_angstrom": 10.646, "positions_angstrom": {"Ni": [[10.33, 5.46, 5.92], [6.35, 8.84, 9.78], [8.42, 2.01, 5.51], [5.64, 0.38, 10.26], [6.4, 3.28, 1.93], [6.34, 6.23, 4.66], [10.06, 1.85, 2.69], [3.56, 0.42, 0.81], [2.52, 7.01, 3.58], [9.69, 0.34, 0.65], [6.34, 1.63, 3.95], [7.94, 1.51, 1.77], [0.16, 4.07, 2.36], [4.82, 2.69, 0.35], [0.98, 8.74, 0.33], [10.47, 2.57, 0.53], [1.15, 5.24, 4.16], [6.96, 5.48, 2.54], [0.14, 0.8, 4.59], [2.01, 6.94, 9.67], [3.31, 3.65, 7.73], [8.85, 5.79, 7.74], [9.51, 1.71, 9.25], [3.84, 1.47, 7.11], [1.42, 0.57, 2.22], [3.15, 4.64, 10.18], [4.57, 8.37, 8.25], [0.95, 9.68, 6.26], [4.3, 6.69, 5.54], [3.33, 8.77, 10.39], [3.66, 0.6, 3.25], [5.96, 3.91, 4.19], [9.68, 3.41, 7.26], [2.99, 6.86, 1.15], [3.41, 9.71, 6.74], [4.91, 0.4, 5.35], [5.53, 1.99, 8.56], [3.74, 10.51, 8.97], [7.24, 0.02, 5.79], [2.44, 0.72, 5.31], [7.4, 3.68, 7.96], [2.45, 4.87, 2.18], [2.69, 4.9, 5.83], [4.74, 4.95, 1.41], [8.17, 3.17, 3.54], [9.32, 9.57, 5.39], [6.92, 5.04, 0.2], [1.75, 0.67, 7.8], [7.89, 10.63, 9.71], [5.07, 9.21, 1.24], [6.09, 2.32, 6.27], [4.22, 2.88, 2.72], [5.15, 4.53, 6.36], [1.54, 9.59, 3.99], [7.79, 6.86, 9.55], [8.43, 0.34, 3.71], [8.67, 3.83, 1.42], [8.94, 6.12, 1.02], [7.35, 9.95, 1.3], [3.97, 2.76, 5.13], [7.7, 1.32, 7.77], [5.78, 10.45, 7.74], [10.21, 3.37, 4.71], [6.82, 7.43, 1.07], [5.61, 0.94, 1.87], [10.27, 6.86, 9.62], [3.31, 2.07, 9.41], [2.7, 9.09, 2.03], [3.99, 5.02, 3.89], [1.89, 8.92, 8.45]], "Pd": [[5.35, 4.35, 9.1], [9.2, 4.35, 9.65], [2.1, 7.42, 6.22], [8.12, 7.95, 3.09], [0.07, 7.64, 4.53], [10.37, 7.76, 7.31], [0.51, 6.93, 1.98], [5.89, 8.57, 6.0], [1.4, 0.47, 10.29], [6.19, 9.72, 3.54], [1.38, 2.82, 6.34], [9.06, 8.51, 0.36], [10.04, 0.87, 6.95], [9.22, 5.56, 3.58], [1.86, 2.7, 3.69], [7.3, 2.47, 10.24], [2.29, 2.68, 1.01], [4.96, 6.77, 10.23], [1.0, 5.32, 7.96], [7.85, 4.52, 5.72], [1.03, 2.91, 9.0], [4.97, 7.17, 2.77], [6.34, 6.43, 7.56], [0.82, 4.99, 0.19], [10.18, 9.58, 2.61], [7.93, 8.97, 7.76], [3.62, 6.11, 7.97], [3.8, 8.95, 4.42], [10.2, 9.81, 8.96], [8.3, 7.25, 5.71]]}}, "density": {"method": "The volume that VASP's r²SCAN gave after the learned potential's quench.", "known_error": "Against 31 measured amorphous metals it was 3% high on average, and its root-mean-square error in a change was 9%.", "g_per_cm3": 10.0}, "resistivity": {"method": "Calculated by the Kubo–Greenwood formula, in r²SCAN without spin, by our plane-wave PAW DFT code, at 500 eV on a shifted 3×3×3 mesh. The formula's delta function is broadened to a half-width of 0.1 eV at 1/e of its height. The conductivity is averaged over the axes. The structure is VASP's relaxed one, with no thermal motion, so the temperature enters only by the Fermi function. Spin–orbit coupling, localisation beyond the cell, and a real sample's impurities, voids and surfaces are left out.", "known_error": "It narrowly missed our bar on 93 measured amorphous metals with under 40% of Mn, Fe and Co. It was about 10% low on average, and the root-mean-square error of the logarithm was 26% (32% among films), against 53% for one constant. By a split made afterwards, the 71 that are based on transition metals give 21% against 28%, with 83% of clearly different pairs in the right order, where our bar is 85%. All ten that measure over 300 µΩ cm came out at 0.4 to 0.7 of that. Only one of the 93 held nitrogen, and none was a boride or phosphide of an early transition metal.", "cautions": ["Some of these results are doubtful; see the notes after them."], "at_300_k_microohm_cm": 58.8, "at_other_broadenings_microohm_cm": {"0.05 eV": 56.1, "0.2 eV": 68.8, "0.4 eV": 91.0}, "notes_on_the_results": {"cautions": ["Among the 16 checked alloys that were calculated at under 100 µΩ cm, one constant did nearly as well as this method (27% against 24%), and so good a conductor can need a larger cell."]}}, "density_of_states": {"method": "Our sums over the same levels, in r²SCAN without spin, by our plane-wave PAW DFT code, each broadened by exp(−x²/s²) with s = 0.15 eV, and counting both spins.", "known_error": "It wasn't checked against measurements. A measured Sommerfeld coefficient is larger than the bare one, by the electrons' coupling to vibrations and spins.", "at_the_fermi_level_per_ev_and_atom": 2.6}, "run_times": ["r²SCAN ground state and Kubo–Greenwood sums in our DFT code (100 atoms): 226 s on 16 vCPUs (AMD EPYC)."]}